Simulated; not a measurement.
{"formula": "Ca3ScAl8", "space_group": "R3m", "property": "plasma frequency and Fermi velocity", "method": {"name": "r²SCAN", "program": "The DFT code and BoltzTraP2 26.3.1", "known_error": "In our tests on 28 metals, its plasma frequencies missed the measured ones by 13% in the median and were mostly too high, most of all in the magnets Fe and FeSn, at 1.7 and 2.6 times the measured."}, "notes": ["BoltzTraP2 interpolated the bands from 663 irreducible k-points. The sums over the Fermi surface are at 300 K, without spin–orbit coupling. The plasma frequency is Drude's, unscreened. All electrons are taken to have one mean free path λ, which isn't calculated. Correlations that make electrons heavier are left out."], "structure": {"cell": {"a": 5.566, "c": 27.252}, "sites": [["Ca", "3a", 0, 0, 0], ["Ca", "3a", 0, 0, 0.1253], ["Ca", "3a", 0, 0, 0.5008], ["Sc", "3a", 0, 0, 0.6256], ["Al", "3a", 0, 0, 0.3127], ["Al", "3a", 0, 0, 0.8128], ["Al", "9b", 0.1661, 0.8339, 0.8982], ["Al", "9b", 0.168, 0.832, 0.3941]], "relaxed_in": "r²SCAN", "starting_structure": "a calculated one from the Alexandria database"}, "values": {"plasma_frequency_eV": 4.78, "rms_fermi_velocity_1e5_m_per_s": 6.51, "resistivity_times_mean_free_path_1e-16_ohm_m2": 14.4, "lowest_plasma_frequency_eV": 4.52, "highest_plasma_frequency_eV": 4.91, "resistivity_times_mean_free_path_along_best_axis_1e-16_ohm_m2": 13.6, "resistivity_times_mean_free_path_along_worst_axis_1e-16_ohm_m2": 16.1}, "ground_state": {"method": "r²SCAN", "program": "dft", "energy_above_hull_meV_per_atom": 27, "magnetic_order": "none"}, "notes_on_the_results": {"notes": ["The plasma frequency is 4.91 eV in the ab plane and 4.52 along c, with a root mean square of 4.78. On their own k-mesh, these sums have 0.42 states per eV and atom at the Fermi level.", "The resistivity times λ is 13.6 × 10⁻¹⁶ Ω m² in the ab plane and 16.1 along c, with a harmonic mean of 14.4."]}, "run_times": {"this_property": ["r²SCAN single point with band energies (12 atoms, 196 k-points, bands at 42 k-points): 17 s on 4 vCPUs (AMD EPYC).", "r²SCAN single point with band energies, 6 runs (12 atoms, 196 k-points): from 11 s (bands at 98 k-points) to 30 s (bands at 663 k-points) on 16 vCPUs (AMD EPYC), summing to 2.3 min.", "BoltzTraP2, band interpolation and Boltzmann transport, 4 runs (12 atoms, 7 bands): from 4 s (42 irreducible k-points) to 7 s (663 irreducible k-points) on 4 vCPUs (AMD EPYC), summing to 22 s.", "Together these used 40 vCPU-minutes."]}}